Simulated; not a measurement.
{"material": "amorphous SiO₂/largely crystalline HfO₂ with an oxide layer of 50% Eu and 50% Nb", "family": "dipole layers between amorphous silica and largely crystalline hafnia", "design": {"dopant": "Eu", "codopant": "Nb", "share": 50}, "added_cations_1e14_per_cm2": {"Eu": 3.63, "Nb": 3.63}, "method": "Learned potentials made this structure. NEP89 quenched the two films, and PET-MAD relaxed them, and then, with every mass set to 25 u, melted the middle of the stack at 5000 K, held it at 3200 K for 4.5 ps, cooled it to 1400 K in 9 ps and then to 100 K, and relaxed it. r²SCAN in VASP at 420 eV (PAW, Γ point, dipole correction) then relaxed it for up to 12 steps, towards 0.12 eV/Å. Atoms tagged 0 stayed where the potentials put them, and those tagged 2 moved as one body. A threshold shift is the vacuum step of a blank, which is the same stack with a layer of HfO₂, less this stack's. The learned potential is poor for open 4f shells, so it melted Y in place of Eu, and only the DFT relaxation tells the two apart. There Eu is trivalent, with its 4f electrons held in the core, so their levels are left out of the gap. Our DFT code has no PAW file of Eu, Gd or Yb with 4f in the core, so VASP calculated these cells. The undoped ones are our DFT code's.", "check_against_measurements": "This method missed its check: for six elements, differences between mean shifts were 0.32 V off, where 0.25 was allowed and predicting no change gives 0.44. That supports a large change's direction, and not its size. The other quantities are unchecked. No measured shift was compared for Eu. No measured shift was compared for Nb.", "limits": "There is no silicon channel, gate metal or fixed charge, and the layer was put at the interface by hand. The potentials have no explicit long-range electrostatics. PET-MAD's energies favour large dipoles more than r²SCAN's do, so it probably exaggerates differences between layers. The slab's free faces can set its gap. The melt's height is fixed by an assumed volume for each oxide, which the added thickness mostly repeats.", "note": "This is one small glass. Its step scatters from glass to glass by 0.6 to 1.2 V, depending on the layer, so only the mean of many is a prediction. A state's shares are of its weight inside VASP's PAW spheres, and another division would give other shares.", "zero_of_the_shifts": "The blank only adds HfO₂ to HfO₂, which should shift nothing, yet its vacuum step lies 0.26 ± 0.05 V from that of the stack with no layer, for an unknown cause. So the zero of these shifts is unsure by about that much, and those from the blank were mostly more negative than the measured ones. This layer's mean shift is negative from the blank and positive from the stack with no layer, so the calculation doesn't show which way it moves a threshold.", "threshold_shift_of_all_cells_V": {"mean": -0.213, "standard_error": 0.067, "cells": 127, "mean_from_the_stack_with_no_layer": 0.052}, "r2SCAN": {"vacuum_step_hafnia_less_silica_eV": -1.551, "slab_gap_eV": 3.218, "highest_filled_state_shares": {"O": 0.95, "Si": 0.0, "Hf": 0.05, "Eu": 0.0, "Nb": 0.0}, "lowest_empty_state_shares": {"O": 0.17, "Si": 0.0, "Hf": 0.1, "Eu": 0.01, "Nb": 0.72}, "threshold_shift_V": 0.449, "largest_force_left_eV_per_angstrom": 0.15, "dopants": {"Eu": {"effective_coordination_number": 5.49, "oxygen_bond_angstrom": 2.316, "share_of_its_oxygens_on_Si": 0.5, "share_of_its_oxygens_on_Hf": 0.22}, "Nb": {"effective_coordination_number": 4.31, "oxygen_bond_angstrom": 1.908, "share_of_its_oxygens_on_Si": 0.22, "share_of_its_oxygens_on_Hf": 0.5}}, "Si_O_Si_bridges": 43, "oxygens_on_one_Si": 10, "O_O_bonds": 0}, "structure_from_the_learned_potentials": {"cell_angstrom": [10.5, 10.5, 30.0], "elements": "O Si O Si O O Si Si O Si O Si O O O O Si O O O O Si Si O O O Si O O O O O Si O O O O Si O O O O Si O O Si Si Si O O O Si O O Si O O O O O O Si Si O O O O O Si Si Si Si O O O O O Hf O Hf O Hf O O O O Hf O O O Hf O O O Hf Hf O O O O O Hf O O O Hf O O O O O Hf Hf Hf Hf Hf Hf O O Hf O O O O Hf Hf O Hf O O Hf O Hf O O O O Hf Hf Hf O O O O O Eu O Nb O O O Nb Eu O O O O O O O O Eu O O Eu O Nb Nb", "tags": "110001111000001110101000011001101010100010010100000011001001111111111100121211121111221212211211111221221222122112122122212212122222111122121211111111111111111111111111", "positions_angstrom": [[0.439, 2.211, 19.172], [7.451, 3.969, 11.105], [5.775, 4.204, 5.757], [0.482, 7.724, 6.4], [7.397, 4.171, 7.767], [2.78, 3.725, 10.188], [5.491, 9.483, 10.971], [1.207, 10.113, 14.548], [6.88, 3.539, 12.594], [7.151, 4.893, 6.32], [1.87, 5.605, 8.635], [2.647, 4.184, 8.646], [4.549, 8.046, 6.658], [10.038, 4.964, 7.631], [7.139, 2.87, 9.908], [6.233, 7.273, 20.011], [5.422, 6.362, 10.208], [0.224, 9.252, 5.856], [7.957, 7.727, 9.981], [6.677, 8.81, 7.771], [5.367, 9.889, 12.492], [1.114, 0.074, 6.308], [10.056, 5.0, 6.0], [2.691, 8.866, 8.561], [0.391, 0.531, 7.676], [1.242, 5.484, 11.479], [2.79, 4.91, 11.33], [0.072, 7.45, 7.976], [1.223, 1.496, 5.527], [9.91, 6.08, 9.959], [0.498, 0.243, 12.048], [8.544, 4.627, 5.496], [2.772, 9.799, 9.89], [0.797, 4.043, 5.52], [0.905, 2.652, 11.74], [3.434, 2.932, 5.811], [6.822, 10.031, 10.185], [5.918, 7.465, 7.289], [4.088, 4.281, 7.91], [10.306, 6.548, 5.518], [1.073, 8.825, 13.531], [8.363, 1.619, 7.861], [0.286, 5.98, 8.656], [6.584, 5.327, 10.739], [2.669, 10.062, 6.362], [7.128, 2.999, 14.094], [9.507, 0.617, 8.484], [7.537, 9.067, 9.116], [5.611, 6.534, 8.581], [2.092, 7.518, 6.348], [8.942, 9.605, 8.588], [4.738, 3.371, 6.714], [9.069, 4.12, 11.411], [9.91, 1.295, 9.904], [7.131, 2.637, 8.251], [1.788, 3.089, 7.773], [9.279, 6.489, 12.267], [5.706, 2.26, 7.484], [6.842, 6.506, 6.352], [3.27, 4.624, 12.84], [4.32, 10.132, 10.075], [10.226, 5.11, 12.134], [0.866, 9.176, 11.95], [3.923, 5.901, 10.648], [10.164, 8.551, 11.103], [2.238, 8.897, 11.148], [5.504, 7.841, 10.902], [1.953, 0.701, 9.946], [0.731, 1.348, 10.846], [9.24, 7.266, 10.838], [1.808, 2.898, 6.136], [3.081, 8.616, 6.996], [2.106, 1.32, 17.173], [1.941, 8.85, 24.5], [4.362, 9.929, 15.89], [5.441, 8.848, 24.496], [2.807, 4.188, 18.259], [0.405, 8.602, 20.585], [8.346, 3.729, 18.626], [3.692, 2.451, 24.062], [10.225, 3.326, 16.128], [4.221, 7.542, 20.769], [9.042, 9.506, 20.892], [3.205, 1.796, 19.686], [3.694, 3.92, 22.671], [7.194, 3.919, 22.68], [4.264, 3.724, 19.691], [1.95, 6.407, 24.445], [3.549, 7.631, 15.074], [0.191, 3.923, 22.684], [7.191, 2.446, 24.067], [3.35, 9.694, 18.421], [5.218, 9.522, 20.742], [8.941, 6.406, 24.452], [1.94, 6.042, 19.043], [10.397, 3.874, 20.173], [2.307, 0.751, 14.274], [7.548, 4.273, 15.252], [0.092, 7.088, 19.265], [1.945, 3.599, 24.492], [7.195, 1.194, 22.481], [7.246, 9.091, 20.152], [3.7, 6.448, 22.486], [0.184, 1.197, 22.486], [0.184, 4.668, 13.635], [5.444, 5.038, 22.968], [0.189, 9.169, 22.686], [7.194, 6.447, 22.49], [5.596, 4.797, 20.89], [3.69, 9.168, 22.68], [8.939, 3.598, 24.5], [7.042, 5.383, 19.653], [1.42, 3.149, 17.236], [3.693, 7.7, 24.073], [1.647, 0.593, 19.034], [0.191, 7.702, 24.08], [8.941, 5.039, 22.976], [8.001, 1.542, 16.868], [5.443, 1.155, 24.432], [7.192, 7.699, 24.076], [3.69, 1.194, 22.48], [7.297, 5.874, 17.519], [7.194, 9.166, 22.682], [5.443, 6.404, 24.446], [6.842, 2.238, 18.364], [0.19, 2.451, 24.07], [1.692, 10.165, 20.85], [5.442, 10.282, 22.963], [0.194, 6.449, 22.494], [8.939, 8.85, 24.504], [1.94, 10.286, 22.969], [5.439, 3.596, 24.493], [4.716, 0.502, 19.309], [8.204, 8.149, 18.623], [4.53, 5.108, 15.809], [8.799, 4.982, 20.769], [1.94, 1.159, 24.437], [8.94, 10.286, 22.97], [9.129, 4.706, 16.964], [1.944, 5.039, 22.97], [5.664, 2.19, 20.078], [8.938, 1.156, 24.443], [6.455, 7.022, 14.901], [5.794, 4.097, 18.435], [2.271, 7.662, 20.427], [2.654, 5.451, 14.623], [9.824, 6.566, 16.621], [3.05, 8.69, 16.583], [3.909, 5.988, 19.588], [5.102, 1.579, 17.568], [5.804, 2.374, 14.714], [8.49, 0.494, 15.442], [3.965, 1.657, 15.598], [8.478, 2.078, 14.146], [2.306, 3.412, 15.426], [0.278, 4.711, 18.345], [10.344, 0.478, 14.702], [1.611, 4.739, 20.719], [6.835, 0.176, 19.035], [9.222, 9.458, 16.446], [7.154, 10.024, 14.799], [0.555, 2.528, 13.871], [1.418, 9.334, 15.992], [0.343, 9.519, 18.7], [5.388, 8.855, 14.277], [2.386, 7.097, 17.399], [9.732, 8.156, 17.653], [6.257, 5.579, 15.928]]}, "structure_after_r2SCAN": {"cell_angstrom": [10.5, 10.5, 30.0], "elements": "O Si O Si O O Si Si O Si O Si O O O O Si O O O O Si Si O O O Si O O O O O Si O O O O Si O O O O Si O O Si Si Si O O O Si O O Si O O O O O O Si Si O O O O O Si Si Si Si O O O O O Hf O Hf O Hf O O O O Hf O O O Hf O O O Hf Hf O O O O O Hf O O O Hf O O O O O Hf Hf Hf Hf Hf Hf O O Hf O O O O Hf Hf O Hf O O Hf O Hf O O O O Hf Hf Hf O O O O O Eu O Nb O O O Nb Eu O O O O O O O O Eu O O Eu O Nb Nb", "tags": "110001111000001110101000011001101010100010010100000011001001111111111100121211121111221212211211111221221222122112122122212212122222111122121211111111111111111111111111", "positions_angstrom": [[0.084, 1.371, 19.055], [7.363, 3.865, 11.13], [5.775, 4.204, 5.757], [0.482, 7.724, 6.4], [7.397, 4.171, 7.767], [2.746, 3.686, 10.174], [5.469, 9.443, 11.001], [0.954, 9.572, 14.529], [6.763, 3.29, 12.548], [7.151, 4.893, 6.32], [1.87, 5.605, 8.635], [2.647, 4.184, 8.646], [4.549, 8.046, 6.658], [10.038, 4.964, 7.631], [7.091, 2.817, 9.894], [5.944, 6.387, 19.914], [5.397, 6.311, 10.212], [0.224, 9.252, 5.856], [7.941, 7.676, 9.946], [6.677, 8.81, 7.771], [5.176, 9.803, 12.506], [1.114, 0.074, 6.308], [10.056, 5.0, 6.0], [2.691, 8.866, 8.561], [0.391, 0.531, 7.676], [1.21, 5.374, 11.586], [2.772, 4.816, 11.362], [0.072, 7.45, 7.976], [1.223, 1.496, 5.527], [9.894, 5.956, 9.95], [0.445, 0.11, 11.983], [8.544, 4.627, 5.496], [2.807, 9.772, 9.884], [0.797, 4.043, 5.52], [0.864, 2.548, 11.734], [3.434, 2.932, 5.811], [6.836, 9.963, 10.256], [5.918, 7.465, 7.289], [4.088, 4.281, 7.91], [10.306, 6.548, 5.518], [0.865, 8.446, 13.348], [8.363, 1.619, 7.861], [0.286, 5.98, 8.656], [6.533, 5.257, 10.78], [2.669, 10.062, 6.362], [6.894, 2.512, 13.965], [9.507, 0.617, 8.484], [7.537, 9.067, 9.116], [5.611, 6.534, 8.581], [2.092, 7.518, 6.348], [8.942, 9.605, 8.588], [4.738, 3.371, 6.714], [8.972, 4.029, 11.462], [9.906, 1.275, 9.901], [7.131, 2.637, 8.251], [1.788, 3.089, 7.773], [9.266, 6.413, 12.243], [5.706, 2.26, 7.484], [6.842, 6.506, 6.352], [3.288, 4.433, 12.826], [4.366, 10.078, 10.01], [10.163, 4.981, 12.174], [0.838, 9.036, 11.84], [3.895, 5.849, 10.676], [10.208, 8.42, 10.903], [2.284, 8.864, 11.143], [5.487, 7.771, 10.988], [1.975, 0.66, 9.943], [0.735, 1.265, 10.818], [9.219, 7.163, 10.792], [1.808, 2.898, 6.136], [3.081, 8.616, 6.996], [1.755, 0.556, 17.074], [1.603, 7.803, 24.339], [4.09, 9.229, 15.723], [5.103, 7.8, 24.335], [2.452, 3.357, 18.096], [0.089, 7.75, 20.382], [8.022, 2.874, 18.518], [3.354, 1.403, 23.901], [9.839, 2.59, 16.011], [3.897, 6.579, 20.649], [8.703, 8.566, 20.738], [2.846, 0.996, 19.604], [3.356, 2.873, 22.51], [6.855, 2.871, 22.519], [3.894, 2.892, 19.514], [1.612, 5.36, 24.283], [3.212, 6.988, 14.884], [-0.147, 2.876, 22.522], [6.852, 1.398, 23.905], [3.049, 8.942, 18.312], [4.873, 8.602, 20.613], [8.602, 5.359, 24.29], [1.612, 5.231, 18.848], [10.092, 3.025, 20.032], [2.07, 0.177, 14.246], [7.312, 3.675, 15.201], [-0.235, 6.287, 19.058], [1.607, 2.551, 24.331], [6.857, 0.146, 22.319], [6.903, 8.22, 19.999], [3.361, 5.401, 22.325], [-0.154, 0.15, 22.324], [0.048, 4.396, 13.652], [5.106, 3.99, 22.807], [-0.149, 8.121, 22.525], [6.856, 5.399, 22.328], [5.188, 3.945, 20.756], [3.352, 8.121, 22.518], [8.601, 2.55, 24.339], [6.712, 4.488, 19.594], [1.043, 2.359, 17.091], [3.354, 6.652, 23.912], [1.326, -0.2, 18.91], [-0.147, 6.654, 23.918], [8.603, 3.991, 22.815], [7.542, 0.754, 16.7], [5.104, 0.107, 24.271], [6.853, 6.651, 23.915], [3.352, 0.146, 22.319], [7.011, 5.093, 17.553], [6.855, 8.118, 22.52], [5.105, 5.357, 24.284], [6.508, 1.4, 18.293], [-0.148, 1.403, 23.909], [1.381, 9.266, 20.691], [5.104, 9.235, 22.802], [-0.145, 5.402, 22.333], [8.601, 7.802, 24.343], [1.602, 9.238, 22.808], [5.101, 2.549, 24.332], [4.389, -0.292, 19.317], [7.828, 7.467, 18.387], [4.187, 4.407, 15.839], [8.472, 4.05, 20.662], [1.601, 0.111, 24.276], [8.602, 9.238, 22.808], [8.775, 3.959, 16.899], [1.606, 3.992, 22.809], [5.304, 1.4, 20.006], [8.599, 0.108, 24.282], [6.075, 6.426, 14.975], [5.483, 3.258, 18.325], [1.946, 6.756, 20.3], [2.249, 4.923, 14.612], [9.486, 5.786, 16.462], [2.787, 8.0, 16.472], [3.588, 5.145, 19.368], [4.745, 0.779, 17.54], [5.546, 1.88, 14.52], [8.156, -0.173, 15.22], [3.746, 1.056, 15.488], [8.182, 1.499, 13.967], [1.926, 2.74, 15.329], [-0.047, 3.906, 18.229], [10.078, -0.083, 14.632], [1.326, 3.854, 20.556], [6.479, -0.614, 19.006], [8.913, 8.742, 16.196], [6.888, 9.291, 14.5], [0.202, 2.041, 13.776], [1.124, 8.659, 15.889], [0.019, 8.741, 18.547], [5.021, 8.188, 13.942], [2.088, 6.308, 17.218], [9.392, 7.44, 17.427], [5.916, 4.912, 15.933]]}, "run_times": ["melt and quench of 2 cells with the learned potential PET-MAD, 64 runs (168 atoms): 2,501 to 6,194 s each on 4 vCPUs (AMD EPYC, Intel Xeon).", "r²SCAN relaxation in VASP, 128 runs (168 atoms): 1,434 to 18,487 s each on 16 vCPUs (AMD EPYC, Intel Xeon).", "HSE06 single point in VASP, 4 runs (168 atoms): 1,682 to 2,807 s each on 16 vCPUs (AMD EPYC, Intel Xeon)."]}